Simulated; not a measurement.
{"formula": "BaU2N4", "space_group": "Fd-3m", "property": "band gap", "method": {"name": "HSE06, without phonons or spin–orbit coupling", "program": "dft", "known_error": "We have no test on such magnets, and in our tests on four magnetic dioxides of actinides HSE06 missed the measured gap by 0.3 eV on average."}, "notes": ["Spin–orbit coupling, which is left out, splits a partly filled f shell, and may change this gap markedly.", "The remaining notes are on the crystal's structure and ground state.", "A partly filled 5f shell has several states in r²SCAN, and a calculation can end in one that is up to 0.1 eV per atom above the lowest, with another gap and another ranking of the magnetic orders. In our tests against measurement, r²SCAN bound U₂N₃ too strongly, by 0.12 to 0.15 eV per atom, though it had UN's formation energy right.", "The ground state's moments on uranium are the spins alone, without the orbital moments that spin–orbit coupling brings. The real moments on uranium, and their order, may be quite different, or they may vanish.", "r²SCAN puts the filled 5f levels of uranium too high and the empty ones too low, so the real gap may be much wider than r²SCAN's.", "r²SCAN can choose the wrong magnetic order, or give one to a crystal that really has none."], "values": {"band_gap_eV": 2.32, "gap_type": "direct", "valence_top_at": "Γ", "conduction_bottom_at": "Γ", "least_direct_gap_eV": 2.32, "band_gap_with_spin_orbit_eV": null}, "structure": {"origin_choice": 2, "cell": {"a": 10.074}, "sites": [["Ba", "8a", 0.125, 0.125, 0.125], ["U", "16d", 0.5, 0.5, 0.5], ["N", "32e", 0.2768, 0.2768, 0.2768]], "relaxed_in": "r²SCAN", "starting_structure": "a guess, made by putting other elements into another crystal's structure, and relaxing or resizing it with learned potentials"}, "ground_state": {"method": "r²SCAN", "program": "dft", "energy_above_hull_meV_per_atom": 0, "band_gap_eV": 0.59, "band_gap_with_spin_orbit_eV": 0.44, "magnetic_order": "ferromagnetic"}, "notes_on_the_results": {"notes": ["Both edges belong to the majority spin.", "HSE06 with spin–orbit coupling isn't set up here for magnets. The change that the coupling makes in r²SCAN would leave a gap of 2.17 eV, but what it does to this partly filled shell there needn't hold in HSE06."]}, "run_times": {"this_property": ["HSE06 single point with band energies, 2 runs (14 atoms, 3×3×3 k-mesh, bands at 3 k-points, spin-polarised): 96 s to 1.7 min each on 16 vCPUs.", "PBEsol+U single point, 4 runs (14 atoms, 2×2×2 k-mesh, spin-polarised): 7 to 50 s each on 4 vCPUs (AMD EPYC), summing to 91 s.", "PBEsol+U search for the lowest filling of the orbitals (14 atoms, 2×2×2 k-mesh, spin-polarised, light settings): 2.8 min on 4 vCPUs (AMD EPYC).", "Together these used 70 vCPU-minutes."]}}